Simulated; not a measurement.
{"formula": "BaAl2Si2", "space_group": "Cmcm", "property": "Seebeck coefficient against doping and temperature", "of": {"carriers": "electrons"}, "method": {"name": "Boltzmann equation at a constant relaxation time, on HSE06's bands with spin–orbit coupling, as our own script fitted them to its levels and r²SCAN's", "program": "The DFT code and BoltzTraP2 26.3.1", "known_error": "In our tests on five undoped semimetals at 300 K, it had the wrong sign in two, and missed the measured coefficients by 8 to 79 μV/K, while it gave another, Fe₂VAl, a false gap of about 1 eV. In later tests with the DFT code on ScAs and WSi₂, whose bands overlap by over 1 eV, it had the right signs, and missed their small coefficients by up to 7 μV/K. Our only test on a doped crystal whose bands overlap by over 0.1 eV in r²SCAN was Cu₃SbSe₄, which is really a semiconductor, and there it missed measured coefficients by up to 370 μV/K."}, "notes": ["Each mass is that of one parabolic band with as many electrons and the same conductivity or Seebeck coefficient. Those are of the electrons alone, and count the undoped crystal's own among them.", "The values without an axis are for grains of all orientations side by side.", "While one sign of carrier conducts, the coefficient depends on how the relaxation time changes with energy, and not on its length. The second set of values has scattering in proportion to the density of states, which in doped crystals missed measurements by more, nearly always falling short, and sometimes had the wrong sign. Among undoped semimetals it had the measured sign in CoSi, NbP, NbAs, TaAs and ScAs, but on r²SCAN's bands not in Fe₂VAl.", "Doping only moves the Fermi level in the static crystal's bands, which is crude at 10²¹ per cm³. Phonon drag and polarons are left out, and whether the crystal can be so doped or so heated isn't calculated.", "The remaining notes are on the crystal's structure and ground state.", "A real form can lie above another if it is made at high pressure or temperature. DFT can also misrank two forms, as r²SCAN puts rutile above anatase, and hcp Co above bcc."], "caution": "Some of these results are doubtful; see the notes after them.", "structure": {"cell": {"a": 4.323, "b": 10.796, "c": 10.269}, "sites": [["Ba", "4c", 0, 0.0854, 0.25], ["Al", "8f", 0, 0.3783, 0.0338], ["Si", "8f", 0, 0.2005, 0.6331]], "relaxed_in": "r²SCAN", "starting_structure": "a calculated one from the Materials Project"}, "values": {"seebeck_coefficient_microvolt_per_K": null}, "ground_state": {"method": "r²SCAN", "program": "dft", "energy_above_hull_meV_per_atom": 64, "magnetic_order": "none"}, "notes_on_the_results": {"notes": ["The fit to HSE06's levels misses by more than our check allows. So the figures are only a guide, and aren't counted as this crystal's values.", "The bands are r²SCAN's, corrected by a fit to HSE06's own levels at 100 k-points. Near the edges the fit misses a point that is left out of it by about 41 meV, on average.", "The bands have an overlap of 1.11 eV, against an overlap of 0.99 eV in r²SCAN with spin–orbit coupling. A narrow gap or an overlap can change much with the method, and these results with it.", "Within 0.3 eV of their bottom, the conduction bands have minima at a point near k = (0, 0, 0.11) (2 valleys). Here k is in the reciprocal axes of the conventional cell. Valleys with a barrier of under 15 meV between them count as one.", "BoltzTraP2 interpolated the bands from 741 k-points that symmetry leaves distinct, and misses further points in and around the overlap by about 9 meV.", "If the real crystal has a gap, even HSE06 may leave it too narrow or closed, since the structure was relaxed without one, which can move the bonds that set it.", "The undoped crystal's own electrons and holes change the coefficient by 10 μV/K or more up to 10²¹ per cm³ at 300 K, up to 10²¹ at 600 K and up to 10²¹ at 900 K, and the second set's often at heavier doping and lower temperature too. Those values hang on the overlap, and on giving electrons and holes the same relaxation time.", "The undoped values hang on the overlap, and the coefficient above all on the assumption that electrons and holes have the same relaxation time.", "The highest power factor is sought among the dopings of 10¹⁷ to 10²¹ per cm³ that give the coefficient the carriers' own sign, and leave the Fermi level within 0.5 eV of the overlap. At 900 K it is still rising at one of those limits. At 300, 600 and 900 K its coefficient is under 100 μV/K in size, so the carriers' own conduction of heat would leave a poor thermoelectric.", "The remaining notes are on the crystal's structure and ground state.", "The crystal lies 64 meV per atom above another structure of this formula, a measured one (COD 4308097) in space group Pnma."]}, "run_times": {"this_property": ["r²SCAN+SOC single point with band energies, 10 runs (10 atoms, 240 k-points): from 13 s (bands at 12 k-points) to 31 s (bands at 127 k-points) on 16 vCPUs (AMD EPYC), summing to 4.0 min.", "Gaussian-process model of a hybrid's correction to the bands, 5 runs: 1 to 2 s each on 4 vCPUs (Intel Xeon), summing to 8 s.", "HSE06+SOC single point with band energies, 4 runs (10 atoms, 30 k-points, light settings): from 59 s (bands at 20 k-points) to 87 s (bands at 28 k-points) on 16 vCPUs (AMD EPYC), summing to 4.7 min.", "BoltzTraP2, band interpolation and Boltzmann transport (10 atoms, 12 bands, 741 irreducible k-points): 19 s on 4 vCPUs (Intel Xeon).", "BoltzTraP2, band interpolation and search for valleys (10 atoms, 12 bands, 741 irreducible k-points): 15 s on 4 vCPUs (Intel Xeon).", "Together these used 2.4 vCPU-hours."]}}